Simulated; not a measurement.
{"formula": "Co3RhIr12", "space_group": "P4/mmm", "property": "electric field gradients and quadrupole couplings", "method": {"name": "r²SCAN", "program": "dft", "known_error": "These runs use the DFT code's usual PAW data, as the ground state did."}, "notes": ["The gradients are for atoms at rest. Vzz is the tensor's principal value of largest size. A coupling is the size of eQVzz/h, for the isotope's tabulated quadrupole moment Q (Stone, IAEA, INDC(NDS)-0833, 2021). A site's number counts its element's sites in the structure's order.", "Spin–orbit coupling is left out, which can move the gradients at and beside Ir. In our tests it moved some heavy elements' by next to nothing, and Bi's in Bi₂Se₃ by over half.", "The remaining notes are on the crystal's structure and ground state.", "r²SCAN puts the magnetic metals Cr, Fe and Co too low in energy beside many of their compounds, so one that has been made can seem unstable, most of all where that element is among its competing phases.", "r²SCAN can give a metal moments that are too large, or that the real one lacks, and can choose the wrong order."], "caution": "Some of these results are doubtful; see the notes after them.", "values": {"sites": {"Co1": {"Vzz_1e21_V_per_m2": 0.47, "asymmetry": 0.65, "isotope": "59Co", "quadrupole_coupling_size_MHz": 4.73, "highest_NQR_line_MHz": 0.968}, "Co2": {"Vzz_1e21_V_per_m2": 1.05, "asymmetry": 0.01, "isotope": "59Co", "quadrupole_coupling_size_MHz": 10.7, "highest_NQR_line_MHz": 2.29}, "Rh": {"Vzz_1e21_V_per_m2": -0.98, "asymmetry": 0.92}, "Ir1": {"Vzz_1e21_V_per_m2": -8.54, "asymmetry": 0.08, "Vzz_axis": "along c", "isotope": "191Ir", "quadrupole_coupling_size_MHz": 168, "highest_NQR_line_MHz": 84.3}, "Ir2": {"Vzz_1e21_V_per_m2": -1.55, "asymmetry": 0.43, "Vzz_axis": "along c", "isotope": "191Ir", "quadrupole_coupling_size_MHz": 30.6, "highest_NQR_line_MHz": 15.8}, "Ir3": {"Vzz_1e21_V_per_m2": -8.58, "asymmetry": 0.03, "Vzz_axis": "along c", "isotope": "191Ir", "quadrupole_coupling_size_MHz": 169, "highest_NQR_line_MHz": 84.6}, "Ir4": {"Vzz_1e21_V_per_m2": -9.84, "asymmetry": 0.05, "Vzz_axis": "at right angles to c", "isotope": "191Ir", "quadrupole_coupling_size_MHz": 194, "highest_NQR_line_MHz": 97.1}, "Ir5": {"Vzz_1e21_V_per_m2": -4.95, "asymmetry": 0.08, "Vzz_axis": "at right angles to c", "isotope": "191Ir", "quadrupole_coupling_size_MHz": 97.6, "highest_NQR_line_MHz": 48.9}}}, "structure": {"cell": {"a": 3.796, "c": 15.182}, "sites": [["Co", "1a", 0, 0, 0], ["Co", "2g", 0, 0, 0.2485], ["Rh", "1b", 0, 0, 0.5], ["Ir", "1c", 0.5, 0.5, 0], ["Ir", "1d", 0.5, 0.5, 0.5], ["Ir", "2h", 0.5, 0.5, 0.2486], ["Ir", "4i", 0, 0.5, 0.1243], ["Ir", "4i", 0, 0.5, 0.373]], "relaxed_in": "r²SCAN", "starting_structure": "a calculated one from the Alexandria database"}, "ground_state": {"method": "r²SCAN", "program": "dft", "energy_above_hull_meV_per_atom": 36, "magnetic_order": "antiferromagnetic"}, "notes_on_the_results": {"notes": ["At Ir2, a coarser mesh of k-points changes the gradient by 10%.", "By Löwdin's projections in the DFT code, Ir1's d orbitals hold 7.93 electrons, and dxy + dx²−y² − (dxz + dyz)/2 − dz² is +0.07, with z along the axis of Vzz; Ir3's d orbitals hold 7.92 electrons, and dxy + dx²−y² − (dxz + dyz)/2 − dz² is +0.07, with z along the axis of Vzz; Ir4's d orbitals hold 7.92 electrons, and dxy + dx²−y² − (dxz + dyz)/2 − dz² is +0.07, with z along the axis of Vzz. These counts move charge from anions to cations, so they compare only between sites with like neighbours, and to about 0.03 electron. A positive imbalance makes Vzz more positive, but uneven p orbitals, which aren't counted, often outweigh it.", "The gradient at Ir1, Ir2, Ir3, Ir4 and Ir5 is less sure than the known error says.", "At Co1, Co2 and Rh, a coarser mesh of k-points may change the gradient by up to a quarter, or by 0.04 × 10²¹ V/m² where it is small.", "The gradients are those of the magnetic state, whose order, uneven filling of the orbitals or slight distortion can give a site a gradient or an asymmetry that the structure's symmetry forbids. Where it makes a site's atoms differ, the largest is given. Vzz runs from −9.84 to −7.55 at Ir4 and from −4.95 to −4.79 at Ir5. An NQR line leaves out the hyperfine field of that order, which would split it.", "Where the asymmetry is near 1, Vzz's sign and axis say little."]}, "run_times": {"this_property": ["r²SCAN single point with electric field gradients (32 atoms, 252 k-points, spin-polarised): 7.9 min on 16 vCPUs (Intel Xeon).", "r²SCAN single point with electric field gradients on a coarser k-mesh as a check (32 atoms, 112 k-points, spin-polarised): 2.2 min on 16 vCPUs (Intel Xeon).", "r²SCAN single point (32 atoms, 360 k-points, spin-polarised): 11 min on 16 vCPUs (Intel Xeon).", "Together these used 5.6 vCPU-hours."]}}